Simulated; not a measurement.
{"formula": "Y2Mo4Cu3C3", "space_group": "C2/c", "property": "relaxed structure and formation energy", "method": {"name": "r²SCAN", "program": "dft", "known_error": "On alloys and other crystals with few anions or none in our tests, it missed measured formation enthalpies by 0.05 eV per atom and volumes by 1.5% on average. Its competing phases and elements may have used any of our builds. Put on one zero, their energies agreed within 0.13 meV per atom in nine of ten, but about one magnetic run in fifty ended in another state."}, "notes": ["A learned potential took the relaxation's first steps, and DFT finished it. No distortion of lower symmetry was looked for, except any that an order of spins or orbitals brings, so the crystal may be unstable against one.", "The hull is built from a list of measured and predicted phases of these elements, in the same method. Most of those were relaxed by a learned potential and then loosely by DFT, which in a few left the potential's cell as it was.", "In our tests the cohesive energies of 22 transition metals missed by 0.4 eV per atom on average, and a compound carries its elements' errors in proportion.", "The states at the Fermi level are averaged over about 0.1 eV.", "A label such as Mo1 counts that element's sites, in the structure's order.", "The formation energy is relative to hcp Y (ferromagnetic in r²SCAN, unlike the real metal; the moments lower that metal by about 40 meV per Y atom), bcc Mo, fcc Cu and graphite.", "Our list of phases has no other structure of this formula, so none was compared."], "structure": {"cell": {"a": 9.399, "b": 5.435, "c": 13.703, "beta": 104.09}, "sites": [["Y", "8f", 0.0368, 0.0816, 0.876], ["Mo", "8f", 0.1114, 0.4023, 0.0801], ["Mo", "8f", 0.2291, 0.4225, 0.4198], ["Cu", "4e", 0, 0.4168, 0.25], ["Cu", "8f", 0.2484, 0.1602, 0.2529], ["C", "4c", 0.25, 0.25, 0], ["C", "8f", 0.087, 0.2615, 0.4996]], "relaxed_in": "r²SCAN", "before_relaxation": {"source": "a calculated one from the Open Quantum Materials Database", "space_group": "C2/c", "cell": {"a": 9.443, "b": 5.463, "c": 13.802, "beta": 103.97}, "sites": [["Y", "8f", 0.0377, 0.0816, 0.877], ["Mo", "8f", 0.1112, 0.4028, 0.0799], ["Mo", "8f", 0.2292, 0.4226, 0.4201], ["Cu", "4e", 0, 0.4178, 0.25], ["Cu", "8f", 0.248, 0.1606, 0.2527], ["C", "4c", 0.25, 0.25, 0], ["C", "8f", 0.0868, 0.2605, 0.4997]]}}, "values": {"formation_energy_eV_per_atom": -0.198, "energy_above_hull_meV_per_atom": 72, "cohesive_energy_eV_per_atom": 5.64, "band_gap_eV": 0.0, "states_at_fermi_level_per_eV_per_atom": 0.5, "unenhanced_sommerfeld_coefficient_mJ_per_K2_per_mol_of_atoms": 1.17, "density_g_per_cm3": 7.71, "volume_Å3_per_atom": 14.14, "magnetic_order": "none", "dimensions_of_bonding": 3, "is_polar": false, "nearest_neighbours_Å": {"Mo–C": 2.07, "Y–C": 2.47, "Cu–Cu": 2.71}, "neighbours": {"Y": "3 C (1 at 2.47 and 2 at 2.49 Å), 8 Mo at 3.09 to 3.26 Å, 6 Cu at 3.12 to 3.30 Å and 1 Y at 3.35 Å", "Mo1 and Mo2": "3 C at 2.07 to 2.12 Å, 3 Cu at 2.73 to 2.78 Å, 5 Mo at 2.84 to 3.20 Å and 4 Y at 3.09 to 3.26 Å", "Cu1 and Cu2": "4 Cu at 2.71 to 2.72 Å, 4 Mo at 2.73 to 2.78 Å and 4 Y at 3.12 to 3.30 Å", "C1 and C2": "4 Mo at 2.07 to 2.12 Å and 2 Y at 2.47 to 2.49 Å [CMo₄Y₂ octahedron, angles 85 to 100°]"}, "lowest_mixture_of_other_formulas": [{"formula": "Y2Mo2C3", "space_group": "C2/m", "share_of_atoms": 0.408, "formation_energy_eV_per_atom": -0.446, "structure_is_by_analogy": true}, {"formula": "YCu5", "space_group": "P6/mmm", "share_of_atoms": 0.3, "formation_energy_eV_per_atom": -0.194, "structure_is_from": "the Materials Project"}, {"formula": "Mo2C", "space_group": "Pbcn", "share_of_atoms": 0.225, "formation_energy_eV_per_atom": -0.132, "structure_is_from": "the Materials Project"}, {"formula": "Mo", "share_of_atoms": 0.067}], "energy_above_that_mixture_meV_per_atom": 72}, "notes_on_the_results": {"notes": ["Through its 3 C, Y shares edges with 1 Y and 2 Mo, and corners with 1 Y (Y–C–Y 180°) and 8 Mo. Through its 3 C, each Mo shares edges with 1 Y and 2 Mo, and corners with 4 Y and 5 Mo (Mo–C–Mo 93 to 180°). That count leaves out Cu.", "No lower state came from starting with parallel or opposed spins."]}, "run_times": {"relaxation_and_ground_state": ["The learned potential PET-MAD, first guess at the structure, which DFT may not use (24 atoms): 23 s on 4 vCPUs (Intel Xeon).", "r²SCAN single point, 12 runs: from 9 s (24 atoms, 96 k-points, light settings) to 73 s (48 atoms, 48 k-points, spin-polarised, light settings) on 16 vCPUs (Intel Xeon), summing to 5.8 min.", "r²SCAN relaxation (24 atoms, 120 k-points, 6 steps): 39 s on 16 vCPUs (Intel Xeon).", "r²SCAN single point with band energies (24 atoms, 144 k-points, bands at 215 k-points): 68 s on 16 vCPUs (Intel Xeon).", "Together these used 2.1 vCPU-hours."]}}